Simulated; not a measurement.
{"formula": "Y3Au2", "space_group": "P4/mbm", "property": "plasma frequency and Fermi velocity", "method": {"name": "r²SCAN", "program": "The DFT code and BoltzTraP2 26.3.1", "known_error": "In our tests on 28 metals, its plasma frequencies missed the measured ones by 13% in the median and were mostly too high, most of all in the magnets Fe and FeSn, at 1.7 and 2.6 times the measured."}, "notes": ["BoltzTraP2 interpolated the bands from 560 irreducible k-points. The sums over the Fermi surface are at 300 K, without spin–orbit coupling. The plasma frequency is Drude's, unscreened. All electrons are taken to have one mean free path λ, which isn't calculated. Correlations that make electrons heavier are left out."], "structure": {"cell": {"a": 8.122, "c": 3.829}, "sites": [["Y", "2a", 0, 0, 0], ["Y", "4h", 0.1613, 0.6613, 0.5], ["Au", "4g", 0.3656, 0.8656, 0]], "relaxed_in": "r²SCAN", "starting_structure": "a measured one from the Crystallography Open Database"}, "values": {"plasma_frequency_eV": 2.11, "rms_fermi_velocity_1e5_m_per_s": 1.98, "resistivity_times_mean_free_path_1e-16_ohm_m2": 24.1, "lowest_plasma_frequency_eV": 1.93, "highest_plasma_frequency_eV": 2.42, "resistivity_times_mean_free_path_along_best_axis_1e-16_ohm_m2": 19.9, "resistivity_times_mean_free_path_along_worst_axis_1e-16_ohm_m2": 26.8}, "ground_state": {"method": "r²SCAN", "program": "dft", "energy_above_hull_meV_per_atom": 48, "magnetic_order": "none"}, "notes_on_the_results": {"notes": ["The plasma frequency is 1.93 eV in the ab plane and 2.42 along c, with a root mean square of 2.11.", "The resistivity times λ is 26.8 × 10⁻¹⁶ Ω m² in the ab plane and 19.9 along c, with a harmonic mean of 24.1."]}, "run_times": {"this_property": ["r²SCAN single point with band energies (10 atoms, 180 k-points, bands at 42 k-points): 17 s on 4 vCPUs (AMD EPYC).", "r²SCAN single point with band energies, 6 runs (10 atoms, 180 k-points): from 7 s (bands at 96 k-points) to 44 s (bands at 560 k-points) on 16 vCPUs, summing to 2.0 min.", "BoltzTraP2, band interpolation and Boltzmann transport, 4 runs (10 atoms): from 5 s (11 bands, 42 irreducible k-points) to 9 s (12 bands, 560 irreducible k-points) on 4 vCPUs (AMD EPYC), summing to 24 s.", "Together these used 34 vCPU-minutes."]}}